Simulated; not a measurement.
{"formula": "BaSrCa2Au", "space_group": "P4/mmm", "property": "relaxed structure and formation energy", "method": {"name": "r²SCAN", "program": "dft", "known_error": "On alloys and other crystals with few anions or none in our tests, it missed measured formation enthalpies by 0.05 eV per atom and volumes by 1.5% on average. Its competing phases and elements may have used any of our builds. Put on one zero, their energies agreed within 0.13 meV per atom in nine of ten, but about one magnetic run in fifty ended in another state."}, "notes": ["A learned potential took the relaxation's first steps, and DFT finished it. No distortion of lower symmetry was looked for, except any that an order of spins or orbitals brings, so the crystal may be unstable against one.", "The values with spin–orbit coupling rest on a further run, with no atom moved and the spins started along c. All the others leave it out.", "The hull is built from a list of measured and predicted phases of these elements, in the same method. Most of those were relaxed by a learned potential and then loosely by DFT, which in a few left the potential's cell as it was.", "In our tests the cohesive energies of 22 transition metals missed by 0.4 eV per atom on average, and a compound carries its elements' errors in proportion.", "The states at the Fermi level are averaged over about 0.1 eV.", "The formation energy is relative to bcc Ba, fcc Sr (ferromagnetic in r²SCAN, unlike the real metal; the moments lower that metal by about 8 meV per Sr atom), fcc Ca and fcc Au.", "Our list of phases has no other structure of this formula, so none was compared.", "r²SCAN can give a metal moments that are too large, or that the real one lacks, and can choose the wrong order."], "values": {"formation_energy_eV_per_atom": -0.36, "energy_above_hull_meV_per_atom": null, "cohesive_energy_eV_per_atom": 2.64, "band_gap_eV": 0.0, "states_at_fermi_level_per_eV_per_atom": 0.73, "unenhanced_sommerfeld_coefficient_mJ_per_K2_per_mol_of_atoms": 1.72, "density_g_per_cm3": 3.82, "volume_Å3_per_atom": 43.66, "magnetic_order": "ferromagnetic", "kind_of_order_is_decided_in_this_method": true, "net_moment_μB_per_formula_unit": 0.24, "formation_energy_with_spin_orbit_eV_per_atom": -0.365, "band_gap_with_spin_orbit_eV": 0.0, "dimensions_of_bonding": 3, "is_polar": false, "nearest_neighbours_Å": {"Ca–Au": 2.97, "Sr–Au": 3.09, "Ba–Sr": 4.2}, "neighbours": {"Ba": "4 Sr at 4.20 Å and 8 Ca at 4.29 Å [cuboctahedron]", "Sr": "2 Au at 3.09 Å (180° apart) and 4 Ba at 4.20 Å", "Ca": "2 Au at 2.97 Å (180° apart), 4 Ca at 4.20 Å, 4 Ba at 4.29 Å and 4 Sr at 4.29 Å", "Au": "4 Ca at 2.97 Å and 2 Sr at 3.09 Å"}, "lowest_mixture_of_other_formulas": null, "energy_above_that_mixture_meV_per_atom": null}, "structure": {"cell": {"a": 5.944, "c": 6.177}, "sites": [["Ba", "1a", 0, 0, 0], ["Sr", "1c", 0.5, 0.5, 0], ["Ca", "2e", 0, 0.5, 0.5], ["Au", "1d", 0.5, 0.5, 0.5]], "relaxed_in": "r²SCAN", "before_relaxation": {"source": "a calculated one from the Alexandria database", "space_group": "P4/mmm", "cell": {"a": 5.95, "c": 6.169}, "sites": [["Ba", "1a", 0, 0, 0], ["Sr", "1c", 0.5, 0.5, 0], ["Ca", "2e", 0, 0.5, 0.5], ["Au", "1d", 0.5, 0.5, 0.5]]}}, "notes_on_the_results": {"notes": ["Its states at the Fermi level have no value with spin–orbit coupling, since the ground state and the further runs with it and without it don't all have the same net moment, which may or may not be the coupling's doing.", "In a run with spin–orbit coupling the net moment vanishes, but small opposed moments remain on the atoms. The magnetic orders were compared without the coupling, which can change which is lowest.", "The run with spin–orbit coupling was repeated from larger moments and by direct minimisation, which found no lower state. No other order of spins was started. On the same coarse k-mesh, a run without the coupling has 66% of the ground state's largest moment, so these runs can't show what the coupling does to the ground state's own moments. The first runs, with the coupling and without it, were on the DFT code, and the repeats on 0.2.0."]}, "run_times": {"relaxation_and_ground_state": ["The learned potential PET-MAD, first guess at the structure, which DFT may not use (5 atoms): 12 s on 4 vCPUs (AMD EPYC).", "r²SCAN single point, 10 runs: from 9 s (5 atoms, 150 k-points, light settings) to 62 s (10 atoms, 72 k-points, spin-polarised, light settings) on 4 vCPUs (AMD EPYC), summing to 4.5 min.", "r²SCAN relaxation, 3 runs (5 atoms): from 10 s (392 k-points, 4 steps) to 19 s (392 k-points, spin-polarised, 4 steps) on 16 vCPUs (AMD EPYC), summing to 45 s.", "r²SCAN single point with band energies (5 atoms, 392 k-points, bands at 113 k-points, spin-polarised): 15 s on 16 vCPUs (AMD EPYC).", "r²SCAN single point with density of states (5 atoms, 5×5×5 k-mesh, 10×10×10 k-mesh for the density of states, spin-polarised): 24 s on 4 vCPUs (AMD EPYC).", "r²SCAN+SOC single point with density of states (5 atoms, 5×5×5 k-mesh, 10×10×10 k-mesh for the density of states): 24 s on 16 vCPUs (AMD EPYC).", "r²SCAN+SOC single point with density of states, 2 runs (5 atoms, 5×5×5 k-mesh, 10×10×10 k-mesh for the density of states): 6.6 to 6.8 min each on 4 vCPUs (Intel Xeon).", "r²SCAN+SOC single point with density of states (5 atoms, 5×5×5 k-mesh, 10×10×10 k-mesh for the density of states): 2.4 min on 16 vCPUs (Intel Xeon).", "Together these used 2.2 vCPU-hours."]}}